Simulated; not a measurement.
{"material": "amorphous As₂S₃", "nominal_atomic_percent": {"As": 40.0, "S": 60.0}, "how_its_cells_were_made": "A learned potential (a NEP) cooled 6 melts of about 100 atoms (starting temperature 1200 K) at 0.7 K/ps, under 0.3 GPa, and another, PET-MAD, annealed them. VASP, in r²SCAN+rVV10 without spin, then relaxed each glass's atoms and volume at 0 K. The melts were cooled under a load, which was chosen to bring six trial glasses near their measured densities. So fast a quench leaves more disorder than a real glass has, and the composition may really crystallise or unmix.", "cell": "Number 2 of 6. One cell's values scatter about the glass's.", "atoms_in_the_cell": {"As": 40, "S": 60}, "structure": {"method": "A learned potential's quench, last relaxed in r²SCAN+rVV10 by our DFT code.", "cubic_cell_side_angstrom": 13.717, "positions_angstrom": {"As": [[8.67, 5.16, 8.57], [9.2, 4.43, 1.18], [4.73, 2.77, 10.86], [9.55, 10.7, 4.42], [12.85, 0.29, 6.54], [1.8, 1.18, 1.44], [5.06, 9.85, 11.29], [1.83, 1.82, 8.08], [4.63, 6.57, 13.22], [7.13, 0.08, 7.06], [0.64, 0.8, 3.68], [11.27, 1.13, 1.91], [1.49, 5.23, 7.19], [7.4, 9.11, 11.97], [2.74, 0.24, 10.83], [7.41, 0.61, 11.31], [1.76, 11.77, 13.15], [1.71, 4.71, 2.87], [10.83, 7.01, 6.44], [11.05, 1.25, 8.08], [5.37, 12.12, 1.8], [13.15, 11.94, 10.96], [11.71, 3.23, 12.64], [4.54, 6.3, 10.03], [13.66, 6.67, 0.63], [4.59, 3.26, 1.59], [5.29, 10.73, 7.24], [4.86, 8.56, 2.47], [11.88, 9.27, 2.31], [6.31, 3.16, 7.75], [7.63, 1.3, 1.64], [8.32, 7.37, 2.16], [2.88, 7.26, 4.77], [10.96, 0.05, 11.06], [2.66, 9.98, 2.61], [11.62, 5.8, 10.84], [13.63, 8.0, 7.73], [2.34, 12.51, 6.51], [12.94, 8.66, 11.67], [8.62, 10.09, 8.74]], "S": [[13.07, 6.83, 5.86], [0.53, 6.17, 9.02], [10.04, 4.29, 11.52], [6.92, 12.47, 12.59], [11.42, 8.26, 8.26], [11.31, 7.33, 12.53], [6.6, 3.09, 2.62], [3.94, 1.2, 2.23], [4.68, 0.8, 9.71], [8.21, 2.98, 9.04], [9.4, 1.8, 3.03], [6.62, 11.22, 9.02], [13.45, 12.59, 2.69], [3.55, 11.98, 3.24], [8.44, 8.32, 10.16], [11.76, 10.53, 12.1], [9.19, 13.61, 5.97], [8.21, 8.47, 7.1], [5.02, 7.93, 4.66], [9.39, 1.13, 12.37], [2.09, 6.54, 1.56], [2.91, 7.03, 7.01], [6.88, 1.98, 5.87], [12.26, 1.58, 10.01], [7.92, 9.27, 5.23], [6.97, 13.27, 2.96], [0.17, 13.35, 12.62], [4.33, 8.51, 9.63], [13.31, 4.53, 11.67], [3.07, 0.95, 6.41], [9.32, 5.58, 3.15], [12.54, 7.16, 2.57], [0.58, 8.64, 13.51], [3.46, 11.64, 8.31], [10.0, 11.77, 6.39], [8.41, 6.34, 0.16], [1.5, 3.37, 1.01], [8.45, 11.23, 11.94], [9.87, 13.3, 9.16], [3.64, 12.88, 12.64], [9.73, 9.16, 1.61], [5.88, 12.4, 5.81], [11.45, 12.82, 2.97], [13.67, 2.45, 6.89], [6.22, 6.35, 11.58], [3.85, 4.35, 3.46], [0.47, 12.75, 7.86], [6.18, 2.05, 12.55], [12.61, 2.16, 3.48], [11.48, 4.33, 0.92], [10.52, 4.86, 7.27], [1.41, 10.76, 11.12], [11.51, 9.61, 4.57], [1.92, 9.35, 4.63], [6.87, 5.25, 7.12], [6.41, 10.18, 2.44], [2.96, 3.81, 8.17], [2.7, 2.33, 11.74], [3.06, 5.86, 11.74], [4.26, 8.84, 13.17]]}}, "density": {"method": "The volume that VASP's r²SCAN+rVV10 gave after the learned potential's quench.", "known_error": "It was about 4% under the measured density in 32 chalcogenide glasses and films.", "g_per_cm3": 3.17}, "thermal_conductivity": {"method": "Calculated by the harmonic theory of Allen and Feldman, in r²SCAN+rVV10 without spin, by our plane-wave PAW DFT code. That relaxed the cell's atoms again at its volume, to 0.003 eV/Å, and found its force constants by perturbation theory, at 300 eV and Γ. They were interpolated to 4×4×4 wavevectors, with the long-ranged forces of the Born charges. A mode's diffusivity sums its couplings to the others by the heat flux, and we gave that sum's delta function a Gaussian's standard deviation of 0.57 meV, which is four spacings of the lower half of the modes. The modes have Bose–Einstein statistics, and the structure is frozen at every temperature. Anharmonicity, the long free paths of sound waves, any electrons' heat and a film's interfaces are left out.", "known_error": "It usually reads low, and it failed its check on changes. For about 35 chalcogenide glasses and films at room temperature, it gave a median of about 0.75 of the measured value, and 0.6 to 1.15 for eight in ten. Most bulk selenides read about 0.7, as did Ge₂Sb₂Te₅, the best-measured film, while one laboratory's films and two Te-rich glasses mostly read high. It followed the changes among bulk Ge–Ga–Se glasses, but among like tellurides it did worse than assuming none. Other temperatures are unchecked, and many such glasses soften or crystallise below 600 K.", "at_300_k_w_per_m_k": 0.203, "along_x_y_and_z_at_300_k_w_per_m_k": [0.236, 0.216, 0.157], "by_temperature_w_per_m_k": {"100 K": 0.162, "150 K": 0.182, "200 K": 0.193, "250 K": 0.199, "300 K": 0.203, "400 K": 0.207, "500 K": 0.209, "600 K": 0.21}}, "dielectric_response": {"method": "Perturbation theory in r²SCAN+rVV10 by our DFT code, on one shifted k-point, with the ions' part from the harmonic modes at Γ. One soft mode can dominate that part in a cell.", "known_error": "These weren't checked against measurements, and defect levels in a quenched cell's gap can inflate them. In 99 chalcogenide cells the electronic constant was a median 6% above that of a method in VASP, and the static one 9%.", "electronic_dielectric_constant": 6.69, "static_dielectric_constant": 9.57, "mean_born_charges_e": {"As": 1.93, "S": -1.29}}, "run_times": ["r²SCAN+rVV10 relaxation, perturbation theory with a field and Allen–Feldman sums in our DFT code (100 atoms): 729 s on 16 vCPUs (AMD EPYC)."]}